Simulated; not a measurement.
{"formula": "ZnS", "space_group": "P6_3mc", "property": "the elastic constants, and the bulk, shear and Young's moduli", "method": {"name": "small strains, starting from the crystal as relaxed in vdW-DF-cx", "program": "VASP 6.6.1", "run_in": "vdW-DF-cx", "as_run": ["VASP strained the relaxed crystal, in vdW-DF-cx."], "in_general": "The cell is strained slightly along each independent direction, its atoms are relaxed, and the elastic constants are read from the stresses, in the ground state's own method and magnetic order. The moduli are Hill's means for a dense polycrystal at 0 K. They say how a perfect crystal gives at first, and nothing of when it yields or breaks. Our DFT code, VASP or ABINIT gives the forces and stresses, and our own scripts fit the constants to them. Outside our DFT code they also relax the atoms, and they correct VASP's stress for its cutoff."}, "notes": ["VASP strained the relaxed crystal, in vdW-DF-cx."], "structure": {"cell": {"a": 3.796, "c": 6.233}, "sites": [["Zn", "2b", "1/3", "2/3", 0], ["S", "2b", "1/3", "2/3", 0.3738]], "relaxed_in": "vdW-DF-cx", "starting_structure": "a measured one from the Crystallography Open Database"}, "values": {"bulk_modulus_in_GPa": 76, "shear_modulus_in_GPa": 32, "Young's_modulus_in_GPa": 85}, "notes_on_the_results": {"notes": ["Elastic constants in GPa (atoms relaxed under strains of about 1%, x along a and y in the plane of a and b): C₁₁ = 122, C₁₂ = 58.7, C₁₃ = 45.0, C₃₃ = 145, C₄₄ = 26.9.", "A polycrystal, by Hill's mean: bulk modulus 76.2 GPa, shear modulus 32.3 GPa, Young's modulus 84.9 GPa, Poisson's ratio 0.31."]}, "run_times": {"this_calculation": ["The learned potential PET-OMat, finite-difference Hessian to precondition DFT's relaxation, 4 runs (4 atoms): 9 to 10 s each on 4 vCPUs (AMD EPYC), summing to 39 s.", "VASP, vdW-DF-cx relaxation in a fixed cell for the elastic constants, 4 runs (4 atoms, 320 k-points): from 23 s (2 steps) to 1.7 min (3 steps) on 16 vCPUs (AMD EPYC), summing to 4.5 min.", "Together these used 74 vCPU-minutes."]}}